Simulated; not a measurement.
{"formula": "Sr8In2Ge", "space_group": "C2/m", "property": "relaxed structure and formation energy", "method": {"name": "r²SCAN", "program": "dft", "known_error": "On alloys and other crystals with few anions or none in our tests, it missed measured formation enthalpies by 0.05 eV per atom and volumes by 1.5% on average. Its competing phases and elements may have used any of our builds. Put on one zero, their energies agreed within 0.13 meV per atom in nine of ten, but about one magnetic run in fifty ended in another state."}, "notes": ["The hull is built from a list of measured and predicted phases of these elements, in the same method. Most of those were relaxed by a learned potential and then loosely by DFT, which in a few left the potential's cell as it was.", "The states at the Fermi level are averaged over about 0.1 eV.", "A label such as Sr1 counts that element's sites, in the structure's order.", "The formation energy is relative to fcc Sr (ferromagnetic in r²SCAN, unlike the real metal; the moments lower that metal by about 8 meV per Sr atom), tetragonal In and diamond Ge.", "Our list of phases has no other structure of this formula, so none was compared."], "caution": "Some of these results are doubtful; see the notes after them.", "values": {"formation_energy_eV_per_atom": -0.389, "energy_above_hull_meV_per_atom": 38, "cohesive_energy_eV_per_atom": 2.48, "band_gap_eV": 0.0, "states_at_fermi_level_per_eV_per_atom": 0.35, "unenhanced_sommerfeld_coefficient_mJ_per_K2_per_mol_of_atoms": 0.82, "density_g_per_cm3": 3.81, "volume_Å3_per_atom": 39.7, "magnetic_order": "ferromagnetic", "kind_of_order_is_decided_in_this_method": true, "net_moment_μB_per_formula_unit": 1.96, "dimensions_of_bonding": 3, "is_polar": false, "nearest_neighbours_Å": {"Sr–Ge": 3.29, "Sr–In": 3.38}, "neighbours": {"Sr1": "1 Ge at 3.29 Å, 2 In at 3.67 Å and 8 Sr at 3.81 to 4.36 Å", "Sr2": "1 Ge at 3.36 Å, 3 In (1 at 3.52 and 2 at 3.61 Å) and 7 Sr at 3.87 to 4.31 Å", "Sr3": "3 In (1 at 3.38 and 2 at 3.66 Å) and 8 Sr at 3.85 to 4.12 Å", "Sr4": "2 Ge at 3.42 Å, 1 In at 3.44 Å and 10 Sr (5 at 3.71 to 3.88 and 5 at 4.41 to 4.62 Å)", "In": "9 Sr at 3.38 to 3.67 Å", "Ge": "8 Sr (2 at 3.29, 2 at 3.36 and 4 at 3.42 Å) [cube]"}, "lowest_mixture_of_other_formulas": [{"formula": "Sr28In11", "space_group": "Imm2", "share_of_atoms": 0.645, "formation_energy_eV_per_atom": -0.388, "structure_is_from": "the Materials Project"}, {"formula": "Sr2Ge", "space_group": "Pnma", "share_of_atoms": 0.273, "formation_energy_eV_per_atom": -0.649, "structure_is_from": "the Materials Project"}, {"formula": "Sr", "share_of_atoms": 0.083}], "energy_above_that_mixture_meV_per_atom": 38}, "structure": {"cell": {"a": 20.401, "b": 5.745, "c": 7.877, "beta": 108.9}, "sites": [["Sr", "4i", 0.0944, 0, 0.4272], ["Sr", "4i", 0.1588, 0, 0.9575], ["Sr", "4i", 0.2894, 0, 0.6941], ["Sr", "4i", 0.4745, 0, 0.2054], ["In", "4i", 0.321, 0, 0.2988], ["Ge", "2a", 0, 0, 0]], "relaxed_in": "r²SCAN", "before_relaxation": {"source": "a guess, made by putting other elements into a known structure and scaling its cell", "space_group": "C2/m", "cell": {"a": 20.036, "b": 5.755, "c": 8.126, "beta": 110.42}, "sites": [["Sr", "4i", 0.0979, 0, 0.4455], ["Sr", "4i", 0.1663, 0, 0.9532], ["Sr", "4i", 0.2998, 0, 0.7017], ["Sr", "4i", 0.4737, 0, 0.2168], ["In", "4i", 0.3196, 0, 0.307], ["Ge", "2a", 0, 0, 0]]}}, "notes_on_the_results": {"notes": ["DFT reaches this structure both by itself and after a learned potential has taken the relaxation's first steps. No distortion of lower symmetry was looked for, except any that an order of spins or orbitals brings, so the crystal may be unstable against one.", "DFT often gives a metal weak moments that the real one lacks, so this one's may not be real."]}, "run_times": {"relaxation_and_ground_state": ["The learned potential PET-MAD, first guess at the structure, which DFT may not use (11 atoms): 18 s on 4 vCPUs (AMD EPYC).", "r²SCAN single point, 3 runs (11 atoms): from 14 s (72 k-points, light settings) to 22 s (24 k-points, spin-polarised) on 4 vCPUs (AMD EPYC), summing to 55 s.", "r²SCAN single point, 10 runs (spin-polarised, light settings): from 7 s (11 atoms, 72 k-points) to 2.0 min (44 atoms, 32 k-points) on 16 vCPUs (AMD EPYC), summing to 5.3 min.", "r²SCAN relaxation, 9 runs: from 15 s (11 atoms, 243 k-points, 2 steps) to 98 s (22 atoms, 54 k-points, spin-polarised, 5 steps) on 16 vCPUs (AMD EPYC), summing to 6.5 min.", "r²SCAN single point with band energies, 2 runs (11 atoms, 200 k-points, spin-polarised): 41 s (bands at 83 k-points) and 46 s (bands at 186 k-points) on 16 vCPUs (AMD EPYC).", "Together these used 3.6 vCPU-hours."]}}